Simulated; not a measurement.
{"formula": "C8H6AgNO2", "space_group": "P2_1/c", "property": "band gap", "method": {"name": "HSE06, without phonons or spin–orbit coupling, but for the values that name the coupling", "program": "dft", "known_error": "In our tests on 80 compounds of Cu or Ag, HSE06 missed the measured gap by 0.35 eV on average, and was usually too narrow."}, "notes": ["HSE06's band edges were sought on its k-mesh, at points where the ground state's bands lie at or near their edges, and where its own levels pointed to a narrower gap. So a place that symmetry doesn't fix is usually taken from those bands, and is only rough.", "Coordinates of k are in the reciprocal axes of the conventional cell."], "structure": {"cell": {"a": 9.715, "b": 11.434, "c": 6.638, "beta": 109.11}, "sites": [["Ag", "4e", 0.2061, 0.1783, 0.0168], ["C", "4e", 0.1285, 0.5771, 0.418], ["C", "4e", 0.1435, 0.697, 0.4172], ["C", "4e", 0.2037, 0.5471, 0.9895], ["C", "4e", 0.2356, 0.08, 0.4969], ["C", "4e", 0.282, 0.7532, 0.0028], ["C", "4e", 0.3073, 0.6276, 0.0073], ["C", "4e", 0.3738, 0.5514, 0.5897], ["C", "4e", 0.3992, 0.6703, 0.5859], ["O", "4e", 0.1357, 0.146, 0.5246], ["O", "4e", 0.35, 0.1181, 0.4747], ["N", "4e", 0.241, 0.5042, 0.5051], ["H", "4e", 0.0231, 0.5368, 0.3447], ["H", "4e", 0.0478, 0.7504, 0.345], ["H", "4e", 0.093, 0.5718, 0.9763], ["H", "4e", 0.4183, 0.5998, 0.029], ["H", "4e", 0.4619, 0.4915, 0.6651], ["H", "4e", 0.5092, 0.7037, 0.6549]], "relaxed_in": "r²SCAN+rVV10", "starting_structure": "a measured one from the Crystallography Open Database"}, "values": {"band_gap_eV": 3.39, "gap_type": "indirect", "valence_top_at": "zone-boundary point k = (0.5, 0, 0)", "conduction_bottom_at": "near k = (0.51, 0, −0.4)", "least_direct_gap_eV": 3.44, "least_direct_gap_at": "near k = (0, 0.11, 0)", "band_gap_with_spin_orbit_eV": 3.37}, "ground_state": {"method": "r²SCAN+rVV10", "program": "dft", "energy_above_hull_meV_per_atom": 265, "band_gap_eV": 2.28, "magnetic_order": "none"}, "notes_on_the_results": {"notes": ["The gap with spin–orbit coupling is HSE06's, less the 0.02 eV that the coupling takes from the gap in r²SCAN on this structure.", "The remaining notes are on the crystal's structure and ground state.", "Its volume ends 6% smaller than in the measured structure from which it began. The calculation leaves out thermal and zero-point expansion."]}, "run_times": {"this_property": ["HSE06 single point with band energies (72 atoms, 12 k-points, bands at 9 k-points): 49 s on 32 vCPUs (AMD EPYC).", "r²SCAN single point, 2 runs (72 atoms): 7 s (12 k-points) and 25 s (60 k-points) on 16 vCPUs (AMD EPYC).", "r²SCAN single point with band energies, 2 runs (72 atoms, 12 k-points): 26 s (bands at 41 k-points) and 33 s (bands at 69 k-points) on 16 vCPUs (AMD EPYC).", "r²SCAN+SOC single point with band energies (72 atoms, 12 k-points, with a search for the band edges over many further k-points): 35 s on 16 vCPUs (AMD EPYC).", "Together these used 60 vCPU-minutes.", "Of these, the runs added for a study of the band edges with spin–orbit coupling (methods run: r²SCAN, r²SCAN+SOC) used 34 vCPU-minutes.", "A calculation may also rest on runs that weren't added for it."]}}